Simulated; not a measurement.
{"formula": "AgGaP2Se6", "space_group": "P-31c", "property": "point defect", "of": {"defect": "Ag vacancy"}, "method": {"name": "r²SCAN+rVV10 supercell at one k-point, searched from several starting structures in PBEsol, corrected for its size, and set against HSE06's band edges", "program": "VASP 6.6.1, with our DFT code for the band edges and the permittivity, and pydefect 0.10.1 for the correction", "known_error": "This sort of defect wasn't checked systematically, but donors' levels deeper than 0.1 eV were 0.4 eV from measured ones on average, and anion vacancies' 0.6 eV, and localised holes were up to 0.8 eV too deep; formation energies were 0.5 eV off for Schottky and Frenkel pairs, nearly all in halides, and a like calculation of neutral oxygen vacancies was 0.8 eV off."}, "notes": ["Charges from +3 to −1 were calculated, in a supercell of 60 atoms whose images lie 11.0 Å apart. There, at one mean-value k-point, away from Γ, VASP relaxed eleven defect structures with PBEsol, and then, with r²SCAN+rVV10, the best at each charge that the defect held. A relaxation stops, often at its first step in the second functional, once it is predicted to gain under 4 meV more in the first or 8 meV in the second, and that gain is counted. One that runs out of steps may have up to 50 meV left. The size correction (after Kumagai and Oba) uses a static permittivity of 6.4 to 18.6 by axis.", "The remaining notes are on the crystal's structure and ground state.", "A real form can lie above another if it is made at high pressure or temperature. DFT can also misrank two forms, as r²SCAN puts rutile above anatase, and hcp Co above bcc.", "r²SCAN+rVV10 puts Cu's and Ag's filled d levels too high, so such a compound's gap is typically 0.6 to 1.1 eV too narrow, and can close."], "caution": "Some of these results are doubtful; see the notes after them.", "values": {"host_band_gap_eV": 1.36, "stable_charges": [0, -1], "further_charges_may_be_stable": true, "transition_levels": [{"charges": "0/-1", "above_valence_band_eV": 0.5, "below_conduction_band_eV": 0.86, "kind": "hole localised at the defect"}], "formation_energy_with_fermi_level_at_valence_band_top_eV": {"0": 0.29, "-1": 0.79}, "formation_energy_with_fermi_level_in_mid_gap_eV": 0.11, "growth_for_these_energies": {"favours_the_defect": "most", "chemical_potentials_from_elements_at_0_K_eV": {"Ag": -0.48}, "in_equilibrium_with": ["solid GaPSe₄ (structure by analogy)", "solid P₂Se₇ (structure by analogy)", "solid P₂Se₃ (structure by analogy)"]}, "opposite_growth": {"chemical_potentials_from_elements_at_0_K_eV": {"Ag": -0.23}, "in_equilibrium_with": ["elemental P", "solid Ag₂PSe₃ from the Materials Project", "solid AgGaSe₂ from the Materials Project"], "adds_to_formation_energy_eV": 0.25}, "unpaired_electrons": {"0": 1, "-1": 0}}, "structure": {"cell": {"a": 6.372, "c": 13.404}, "sites": [["Ag", "2c", "1/3", "2/3", 0.25], ["Ga", "2a", 0, 0, 0.25], ["P", "4f", "1/3", "2/3", 0.6665], ["Se", "12i", 0.0171, 0.32, 0.6222]], "relaxed_in": "r²SCAN+rVV10", "starting_structure": "a measured one from the Crystallography Open Database"}, "ground_state": {"method": "r²SCAN+rVV10", "program": "our DFT code", "energy_above_hull_meV_per_atom": 6, "magnetic_order": "none"}, "notes_on_the_results": {"notes": ["Aligned by the mean electrostatic potential, HSE06's valence-band top lies 0.36 eV below r²SCAN+rVV10's, and its conduction-band bottom 0.22 eV above r²SCAN+rVV10's, whose gap is 0.78 eV with the supercell's settings. Unless it is said below, a deep level stays put while those edges move, so its depth changes by that edge's shift.", "At the level (0/−1) the hole is localised on and around one Ag (one with 6 Se neighbours). Its energy is taken from the orbital that it empties, in the distorted cell with that orbital filled, since r²SCAN would spread it out, and moves with the valence-band top from r²SCAN to HSE06. In our tests holes that spread this far over their neighbours came out 0.2 to 0.3 eV too deep in a cell of the usual size. It isn't known whether the defect can turn positive, since no starting structure put a second hole into the first one's distortion.", "At a charge of −1, its 6 nearest Se (at first 2.85 Å away) move about 0.05 Å inwards. At a charge of 0 the defect has the localised hole. 31% of its orbital is on one Ag, with 46% in all on four Se nearby. The Ag's 6 bonds to Se, of 2.83 to 2.88 Å, change by between −0.17 and +0.09 Å.", "The following capture's numbers are only for information, and aren't settled, since the carrier is loosely trapped, and in GaN such a one's emission came out 0.8 eV too low. At a charge of 0 the defect can capture an electron from the conduction-band bottom, which frees 0.86 eV. The atoms then move, by 3.3 amu^½ Å in mass-weighted distance, and give 0.25 eV to phonons, so the emission peaks at 0.61 eV. Of that relaxation, 0.10 eV is the correction for the cell's size, mostly for the ions' polarisation beyond it. The motion and its forces are only those within the cell. By the forces that set off that motion, the phonons' mean energy is 27 meV, and so the Huang–Rhys factor is 9.2. That makes the band 0.19 eV wide at half its height in the cold, and 0.28 eV at 300 K. The two states' parabolas cross 0.38 eV up, which is the classical barrier to capture without light. Any error in HSE06's gap passes into these energies.", "With the Fermi level less than 0.57 eV below the conduction-band bottom its energy is below zero, so it would form until it had pushed the Fermi level back.", "The remaining notes are on the crystal's structure and ground state.", "The crystal lies 6 meV per atom above another structure of this formula, a measured one (COD 1509346) in space group Pbca."]}, "run_times": {"this_property": ["Our DFT code, r²SCAN single point, 2 runs (20 atoms): 14 s (32 k-points) and 25 s (108 k-points) on 4 vCPUs (AMD EPYC).", "Our DFT code, r²SCAN single point with band energies, 3 runs (20 atoms, 75 k-points): from 13 s (bands at 33 k-points) to 18 s (bands at 54 k-points) on 16 vCPUs (AMD EPYC), summing to 44 s.", "Our DFT code, HSE06 single point with band energies (20 atoms, 48 k-points, bands at 2 k-points): 2.4 min on 32 vCPUs (AMD EPYC).", "Our DFT code, r²SCAN single point with band energies (20 atoms, 48 k-points, bands at 4 k-points): 22 s on 4 vCPUs (AMD EPYC).", "Our DFT code, r²SCAN DFPT Γ-point phonons, permittivity and Born charges with their ground state (20 atoms, 75 k-points, 147-point k-mesh for the density and further k-points of its own for the field's response): 2.8 min on 16 vCPUs (AMD EPYC).", "pydefect, finite-size charge corrections, 22 runs: 2 to 4 s each on 4 vCPUs, summing to 62 s.", "Its runs, timed or not, include those on the perfect crystal, and any on an element, but not those behind its hull of competing phases."]}}